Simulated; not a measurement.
{"formula": "Cs2CdMnCl6", "space_group": "Fm-3m", "property": "refractive index and optical absorption", "method": {"name": "r²SCAN+U+rVV10 by independent particles, moved to HSE06's gap, without excitons, local fields, phonons or spin–orbit coupling", "program": "dft", "known_error": "We have no test on magnets, and in our tests on 54 other crystals with direct gaps over 1.2 eV, it missed the refractive index measured below the gap by 3% on average."}, "notes": ["In a magnet one shift for all transitions is crude, and those within an ion's own shell, which colour many such crystals, are missing. Its magnetic order, with its orbitals, has less symmetry than the given structure, and so adds to any difference between polarisations. Domains, or warmth, would average that part out.", "The onsets share the error of HSE06's gap. We have no test on such magnets, and in our tests on 44 magnetic insulators of 3d metals HSE06 missed the measured gap by 0.7 eV on average.", "The remaining notes are on the crystal's structure and ground state.", "In our tests on five chlorides and bromides, the gap in r²SCAN with a U was up to 1.5 eV too narrow.", "r²SCAN+U+rVV10 can choose the wrong magnetic order, or give one to a crystal that really has none."], "caution": "Some of these results are doubtful; see the notes after them.", "values": {"refractive_index_at_long_wavelengths": 1.8, "electronic_permittivity": 3.25, "refractive_index_at_589_nm": 1.84, "abbe_number": 33, "onset_of_direct_absorption_at_1_per_μm_eV": 4.52, "onset_above_band_gap_eV": 1.19, "onset_of_direct_absorption_at_10_per_μm_eV": 4.88, "direct_absorption_at_589_nm_per_μm": 0, "efficiency_of_an_ideal_solar_cell_0.5_μm_thick_by_direct_absorption_percent": 0.1}, "structure": {"cell": {"a": 10.301}, "sites": [["Cs", "8c", 0.25, 0.25, 0.25], ["Cd", "4a", 0, 0, 0], ["Mn", "4b", 0.5, 0.5, 0.5], ["Cl", "24e", 0.2542, 0, 0]], "relaxed_in": "r²SCAN+U+rVV10 (U = 1.7 eV on Mn)", "starting_structure": "a calculated one from the Alexandria database"}, "ground_state": {"method": "r²SCAN+U+rVV10", "program": "dft", "energy_above_hull_meV_per_atom": 2, "magnetic_order": "antiferromagnetic"}, "notes_on_the_results": {"notes": ["Every transition is moved up by 0.69 eV, which makes the least direct gap 3.33 eV, as in HSE06. That is also its band gap.", "The transition across r²SCAN+U+rVV10's least direct gap is forbidden or nearly so: its Kane energy 2|p|²/m is under 0.01 eV. The first transition at that point whose mean Kane energy is 1 eV or more lies 1.30 eV higher.", "Direct absorption that is under 1 per μm, but can still matter in a thick piece, begins at the least direct gap of 3.33 eV.", "Some polarisation reaches 1 per μm at 4.43 eV, and at 4.62 eV all of them do, a spread of 0.19 eV.", "Up to 10 eV, the mean ε₂, smoothed by 0.1 eV, has peaks of 1.6 at 5.3 eV, 2.1 at 7.1 eV and 4.2 at 9.4 eV.", "The order of its spins splits polarisations that the given structure makes alike, so the spread of the onsets is unsure, and the birefringence may owe something to that order."]}, "run_times": {"this_property": ["HSE06 single point with band energies (20 atoms, 18 k-points, bands at 2 k-points, spin-polarised): 78 s on 16 vCPUs (Intel Xeon).", "r²SCAN+U+rVV10 single point with independent-particle optics (20 atoms, 108 k-points, 203 bands, k·p interpolation between the k-points, spin-polarised): 44 s on 16 vCPUs (AMD EPYC).", "r²SCAN+U+rVV10 single point with independent-particle optics (20 atoms, 108 k-points, 1 k-point for the optics, 52 empty bands, spin-polarised): 45 s on 16 vCPUs (Intel Xeon).", "Together these used 45 vCPU-minutes."]}}